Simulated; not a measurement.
{"formula": "Si3N4", "space_group": "P31c", "property": "point defect", "of": {"defect": "Na on Si's site", "site": ["Si", "6c", 0.0863, 0.8329, 0.2921]}, "method": {"name": "HSE06 supercell at one k-point, with the atoms relaxed from where r²SCAN left them after a search in PBEsol, and corrected for its size", "program": "VASP 6.6.1, with our DFT code for the band gap and the permittivities, and pydefect 0.10.1 for the correction", "known_error": "This sort of defect wasn't checked systematically, but donors' levels deeper than 0.1 eV were 0.3 eV from measured ones on average, and anion vacancies' 0.5 eV; those tests had no relaxation in the hybrid. This method failed a later check on impurities of many sorts, though it would have passed without the cases in Ge. It missed 11 of 52 measured levels, and we allowed at most a fifth. With each missed one put at a band edge, it was off by 17% of the gap on average, and a guess of mid-gap by 24%. That leaves out 54 more, which it hadn't settled or hadn't been run for. Of the 33 in hosts other than Ge it missed 2, and was off by 9%, against that guess's 24%."}, "notes": ["The remaining notes are on the crystal's structure and ground state.", "The gap in r²SCAN is typically 20 to 30% too narrow, by our tests."], "caution": "Some of these results are doubtful; see the notes after them.", "values": {"stable_charges": null, "transition_levels": null}, "structure": {"cell": {"a": 7.752, "c": 5.62}, "sites": [["Si", "6c", 0.082, 0.5125, 0], ["Si", "6c", 0.0863, 0.8329, 0.2921], ["N", "2a", 0, 0, 0.2927], ["N", "2b", "1/3", "2/3", 0.9444], ["N", "6c", 0.0034, 0.6852, 0.0386], ["N", "6c", 0.0455, 0.3902, 0.2727]], "relaxed_in": "r²SCAN", "starting_structure": "a calculated one from the Materials Project"}, "ground_state": {"method": "r²SCAN", "program": "our DFT code", "energy_above_hull_meV_per_atom": 0, "magnetic_order": "none"}, "notes_on_the_results": {"notes": ["Charges from +3 to −3 were calculated, in a supercell of 84 atoms whose images lie 9.6 Å apart. There, at one mean-value k-point, away from Γ, VASP relaxed 115 defect structures with PBEsol, and then, with r²SCAN, the best at each charge that the defect held. A relaxation stops, often at its first step in the second functional, once it is predicted to gain under 4 meV more in the first or 8 meV in the second, and that gain is counted. One that runs out of steps may have up to 50 meV left. The size correction (after Kumagai and Oba) uses a static permittivity of 7.6 to 7.8 by axis. Each of two sites of Si had its own search through the charges. The numbers here are for the site Si2, on which the defect costs least in PBEsol at a charge of −3.", "The defect's levels aren't settled, since at a charge of −2 a run didn't finish or didn't settle. The study goes on without counting those runs of the defect, so none of the numbers below is settled.", "VASP then relaxed the perfect cell and seven of the defect's structures in HSE06, on the same lattice. The perfect cell's atoms moved by up to 0.01 Å, which gained 0.00 eV, and the defect's structures were given the same moves beforehand. The valence-band top is the perfect cell's highest level, moved by r²SCAN's step from its k-point to the true top, and the gap of 6.1 eV is HSE06's by our DFT code.", "As the Fermi level rises through the gap, the defect's charge goes from +3 to 0, then −1, then −2, then −3. (+3/0) lies 1.15 eV above the valence-band top and 4.99 eV below the conduction-band bottom. It takes more than one electron at once (negative U), and there the charge +2 lies 0.34 eV higher and +1 lies 0.37 eV higher. (0/−1) lies 1.52 eV above the valence-band top and 4.61 eV below the conduction-band bottom. (−1/−2) lies 2.20 eV above the valence-band top and 3.93 eV below the conduction-band bottom. (−2/−3) lies 2.28 eV above the valence-band top and 3.86 eV below the conduction-band bottom.", "Counting from the valence-band top, the study from r²SCAN's energies, in the same gap, has (+3/0) at 0.96 eV; (0/−1) at 1.66 eV; (−1/−2) at 2.33 eV; (−2/−3) at 2.56 eV.", "At a charge of −3, it has 4 N at 2.06 to 2.11 Å, where Si had 4 N at 1.73 Å. At a charge of −2, with one unpaired electron and 70% of the atoms' spin on one N, it has 6 N at 2.34 to 2.75 Å and 2 Si at 2.71 Å, where Si had 4 N at 1.73 Å (of which 2 N are now 3.59 to 4.43 Å away), and lies 2.7 Å off the site. At a charge of −1, with two unpaired electrons and 74% of the atoms' spin on two N, it has 6 N at 2.37 to 2.74 Å and 2 Si at 2.72 Å, where Si had 4 N at 1.73 Å (of which 2 N are now 3.70 to 4.49 Å away), and lies 2.8 Å off the site. At a charge of 0, with three unpaired electrons and 76% of the atoms' spin on three N, it has 7 N at 2.39 to 2.83 Å and 2 Si at 2.75 to 2.82 Å, where Si had 4 N at 1.73 Å and 1 Si at 2.96 Å (of which 2 N are now 3.72 to 4.56 Å away), and lies 2.9 Å off the site. At a charge of +3, it has 7 N at 2.36 to 2.67 Å and 2 Si at 2.80 to 2.84 Å, where Si had 4 N at 1.73 Å and 1 Si at 2.96 Å (of which 2 N are now 3.08 to 4.46 Å away), and lies 3.1 Å off the site, and one N atom has moved 1.8 Å towards the defect's site, and two N have formed a bond of 1.50 Å.", "The defect's own relaxation in HSE06 gained 0.02 eV at +3, 0.02 eV at +2, 0.06 eV at +1, 0.07 eV at 0, 0.01 eV at −1, 0.03 eV at −2 and 0.01 eV at −3.", "At a charge of −2 the defect can capture an electron from the conduction-band bottom, which frees 3.86 eV. Its luminescence isn't settled, since its levels aren't, so these numbers are only for information. The atoms then rearrange, by 13.4 amu^½ Å in mass-weighted distance, and give 1.47 eV to phonons, so the emission peaks at 2.39 eV. Of that relaxation, 0.39 eV is the correction for the cell's size, mostly for the ions' polarisation beyond it. The motion and its forces are only those within the cell. An atom moves by 1.5 Å or more, so that distance is too long if a like site lies nearer. By the forces that set off that motion, the phonons' mean energy is 81 meV, and so the Huang–Rhys factor is 18. That makes the band 0.81 eV wide at half its height in the cold, and 0.85 eV at 300 K. The two states' parabolas cross 0.97 eV up, which is the classical barrier to capture without light. Any error in HSE06's gap passes into these energies.", "At a charge of −2 at least one starting structure didn't settle, or rearranged the whole cell, and is left out.", "The levels on the other site are only for information, and are from r²SCAN's energies, counted from HSE06's valence-band top. On Si1 it costs 0.41 eV less in mid-gap, and has (+3/0) at 0.58 eV; (0/−1) at 1.34 eV; (−1/−2) at 3.16 eV; (−2/−3) at 3.43 eV.", "Each charge's spin was chosen at a k-point that splits degenerate levels, and in PBEsol unless another came close there, so a higher one may be the true one. At a charge of −2, −1, 0 and +3 it has moved so far that it is really an interstitial beside a vacancy. This Na has no valence electron left to give once the defect's charge is −3, so at +3 the further holes are on the host's atoms. Only the nearest neighbours are listed, so longer bonds may be left out. An element's sites are numbered in the order in which the structure lists them.", "Another form of this crystal is 3 meV per atom lower, so this one may be unstable to a distortion that this supercell can't hold.", "No functional gave this defect settled charges or levels, so there are none to compare.", "Across a series of dopants on Si's site in this crystal, r²SCAN, HSE06 and DD-RSH-CAM mostly agree on the trend of the levels that all three give as values. Among 11 dopants, 38 pairs of those levels have the same charges and lie at least 5% of the gap apart in some functional, and all three put 37 of these pairs in the same order. That leaves out any level that one of them doesn't settle, on which they may agree less. On whether a dopant can turn positive, negative, both or neither anywhere in the gap, they agree for 6 of the 7 whose stable charges all three give."]}, "run_times": {"this_property": ["Our DFT code, r²SCAN single point (28 atoms, 36 k-points): 8 s on 4 vCPUs (AMD EPYC).", "Our DFT code, HSE06 single point with band energies (28 atoms, 24 k-points, bands at 1 k-point): 51 s on 16 vCPUs (AMD EPYC).", "Our DFT code, r²SCAN single point with band energies (28 atoms, 80 k-points, bands at 4 k-points): 10 s on 4 vCPUs (AMD EPYC).", "Our DFT code, r²SCAN DFPT Γ-point phonons, permittivity and Born charges with their ground state (28 atoms, 36 k-points, further k-points of its own for the field's response): 52 s on 16 vCPUs (AMD EPYC).", "pydefect, finite-size charge corrections, 125 runs: 2 to 4 s each on 4 vCPUs, summing to 5.3 min.", "Its runs, timed or not, include those on the perfect crystal, and the semilocal search for the defect's structures."]}}